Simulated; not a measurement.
{"formula": "ZnRuO4", "space_group": "P2/c", "property": "band gap", "method": {"name": "HSE06, without phonons or spin–orbit coupling", "program": "dft", "known_error": "In our one test on a magnet of a 4d or 5d metal HSE06's gap was about 2 eV wider than the measured one, and in 44 magnetic insulators of 3d metals it missed by 0.7 eV on average."}, "notes": ["Whether the gap is direct is judged in the zone of the magnetic cell, which is twice as large as the crystal's primitive cell and folds its bands.", "An atomic sphere holds only a third to three quarters of a 4d or 5d ion's spin.", "The remaining notes are on the crystal's structure and ground state.", "r²SCAN can choose the wrong magnetic order, or give one to a crystal that really has none."], "caution": "Some of these results are doubtful; see the notes after them.", "values": {"band_gap_eV": 1.17, "gap_type": "indirect", "least_direct_gap_eV": 1.24, "sizes_of_the_largest_moments_within_atomic_spheres_μB": {"Ru": 0.89, "O": 0.14}}, "structure": {"cell": {"a": 4.575, "b": 5.546, "c": 5.027, "beta": 92.31}, "sites": [["Zn", "2e", 0, 0.1709, 0.25], ["Ru", "2f", 0.5, 0.6625, 0.25], ["O", "4g", 0.2374, 0.1314, 0.6033], ["O", "4g", 0.2838, 0.3869, 0.0706]], "relaxed_in": "r²SCAN", "starting_structure": "a calculated one from the Open Quantum Materials Database"}, "ground_state": {"method": "r²SCAN", "program": "dft", "energy_above_hull_meV_per_atom": 45, "band_gap_eV": 0.08, "magnetic_order": "antiferromagnetic"}, "notes_on_the_results": {"notes": ["HSE06 can hold up moments and open a false gap in a compound of a 4d or 5d metal that is really a metal, as many ruthenates and molybdates are.", "The remaining notes are on the crystal's structure and ground state.", "In its magnetic order, a distortion strains the crystal by up to 0.2% and shifts atoms by up to 0.01 Å, which is averaged out in the structure that is given.", "The ground state leaves out spin–orbit coupling, which is strong on Ru, and can change or remove the moments, and with them the order and any gap."]}, "run_times": {"this_property": ["HSE06 single point with band energies, 4 runs (24 atoms, 24 k-points, spin-polarised): from 55 s (bands at 15 k-points) to 81 s (bands at 14 k-points) on 16 vCPUs (AMD EPYC), summing to 4.5 min."]}}